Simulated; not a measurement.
{"material": "amorphous SiO₂/largely crystalline HfO₂ with an oxide layer of 50% Bi and 50% Ge", "family": "dipole layers between amorphous silica and largely crystalline hafnia", "design": {"dopant": "Ge", "codopant": "Bi", "share": 50}, "added_cations_1e14_per_cm2": {"Bi": 3.63, "Ge": 3.63}, "method": "Learned potentials made this structure. NEP89 quenched the two films, and PET-MAD relaxed them, and then, with every mass set to 25 u, melted the middle of the stack at 5000 K, held it at 3200 K for 4.5 ps, cooled it to 1400 K in 9 ps and then to 100 K, and relaxed it. r²SCAN at 500 eV (PAW, Γ point, dipole correction) then relaxed it for up to 12 steps, towards 0.12 eV/Å. Atoms tagged 0 stayed where the potentials put them, and those tagged 2 moved as one body. The undoped stacks' and crystalline oxides' values were calculated beforehand in the DFT code, with the same PAW files. A threshold shift is the vacuum step of a blank, which is the same stack with a layer of HfO₂, less this stack's.", "check_against_measurements": "This method missed its check: for six elements, differences between mean shifts were 0.32 V off, where 0.25 was allowed and predicting no change gives 0.44. That supports a large change's direction, and not its size. The other quantities are unchecked. No measured shift was compared for Bi. No measured shift was compared for Ge.", "limits": "There is no silicon channel, gate metal or fixed charge, and the layer was put at the interface by hand. The potentials have no explicit long-range electrostatics. PET-MAD's energies favour large dipoles more than r²SCAN's do, so it probably exaggerates differences between layers. The slab's free faces can set its gap. The melt's height is fixed by an assumed volume for each oxide, which the added thickness mostly repeats.", "note": "This is one small glass. Its step scatters from glass to glass by 0.6 to 1.2 V, depending on the layer, so only the mean of many is a prediction. A state's shares are as the DFT code divides it among the atoms, and another division would give other shares.", "zero_of_the_shifts": "The blank only adds HfO₂ to HfO₂, which should shift nothing, yet its vacuum step lies 0.26 ± 0.05 V from that of the stack with no layer, for an unknown cause. So the zero of these shifts is unsure by about that much, and those from the blank were mostly more negative than the measured ones.", "threshold_shift_of_all_cells_V": {"mean": -0.493, "standard_error": 0.067, "cells": 128, "mean_from_the_stack_with_no_layer": -0.228}, "r2SCAN": {"vacuum_step_hafnia_less_silica_eV": -2.126, "slab_gap_eV": 4.127, "highest_filled_state_shares": {"O": 0.9, "Si": 0.01, "Hf": 0.03, "Bi": 0.06, "Ge": 0.01}, "lowest_empty_state_shares": {"O": 0.39, "Si": 0.0, "Hf": 0.6, "Bi": 0.0, "Ge": 0.0}, "threshold_shift_V": 1.1, "largest_force_left_eV_per_angstrom": 0.081, "dopants": {"Bi": {"effective_coordination_number": 3.82, "oxygen_bond_angstrom": 2.198, "share_of_its_oxygens_on_Si": 0.33, "share_of_its_oxygens_on_Hf": 0.67}, "Ge": {"effective_coordination_number": 4.09, "oxygen_bond_angstrom": 1.775, "share_of_its_oxygens_on_Si": 0.29, "share_of_its_oxygens_on_Hf": 0.57}}, "Si_O_Si_bridges": 43, "oxygens_on_one_Si": 10, "O_O_bonds": 0}, "structure_from_the_learned_potentials": {"cell_angstrom": [10.5, 10.5, 29.0], "elements": "O Si O Si O O O O O O Si O Si O O O O Si O Si O O O Si O O Si O O O O Si Si Si O O Si O Si O O O O O O O Si Si Si O Si O Si Si O Si O O O O Si O Si Si O O O O O O Si O O Hf O O O O O O O Hf O O Hf O O Hf Hf Hf Hf O O O O O Hf O O O O O Hf O Hf Hf Hf O Hf O Hf Hf O O O Hf O Hf Hf O O O O Hf O O O O O O Hf O O Hf O O Hf O O Hf Hf O O O Bi Ge O O Ge O Bi O O O O O Bi O O O O O O Ge Ge Bi", "tags": "1000110001011011010110111001100111110001110011100010011110000100000001001121121222111222111222112121122121211221121121122122122221122211211222111111111111111111111111", "positions_angstrom": [[1.461, 3.144, 10.01], [8.499, 0.38, 6.27], [6.005, 5.307, 7.863], [9.253, 5.872, 6.806], [4.637, 8.925, 11.607], [7.033, 3.774, 9.635], [2.183, 1.842, 8.051], [8.112, 10.235, 7.714], [0.698, 2.908, 6.131], [5.969, 9.09, 9.284], [9.8, 2.844, 6.978], [0.41, 5.423, 9.394], [1.002, 1.842, 9.167], [5.594, 0.103, 7.244], [2.628, 5.565, 10.684], [8.529, 2.646, 11.132], [1.512, 9.627, 7.72], [4.76, 8.329, 10.105], [10.091, 1.973, 8.314], [9.695, 6.47, 9.614], [4.533, 4.159, 9.786], [7.318, 10.379, 5.258], [6.822, 1.078, 9.499], [4.227, 5.395, 10.814], [8.583, 0.122, 11.23], [7.854, 5.862, 5.973], [1.434, 7.113, 5.956], [5.113, 2.654, 13.789], [3.206, 8.45, 9.549], [1.994, 0.681, 5.691], [9.397, 4.352, 7.344], [0.603, 8.133, 11.972], [5.296, 1.091, 13.254], [1.306, 4.652, 10.493], [10.343, 7.671, 10.552], [5.017, 6.719, 10.286], [5.011, 2.874, 6.056], [5.503, 6.865, 5.755], [4.252, 7.87, 5.763], [8.655, 5.56, 10.52], [6.322, 1.295, 12.014], [0.831, 0.624, 10.2], [9.069, 6.907, 8.069], [4.816, 9.271, 5.047], [10.19, 9.192, 12.791], [3.318, 8.694, 13.994], [7.897, 4.175, 10.928], [2.5, 8.381, 8.112], [2.096, 2.129, 6.447], [8.59, 2.023, 6.248], [3.406, 9.391, 12.574], [5.71, 4.23, 5.474], [5.738, 3.947, 8.739], [0.796, 5.257, 13.362], [7.13, 4.423, 12.313], [7.533, 1.294, 10.94], [0.633, 4.468, 11.947], [1.685, 7.072, 7.576], [0.053, 6.23, 5.838], [9.991, 10.393, 5.964], [1.025, 9.971, 6.19], [0.851, 6.843, 12.92], [6.66, 10.376, 8.426], [6.28, 5.552, 6.262], [3.852, 8.416, 7.23], [5.303, 1.534, 5.174], [3.381, 3.003, 6.022], [5.571, 2.79, 7.6], [1.128, 8.597, 5.361], [4.538, 5.049, 12.371], [5.718, 0.02, 5.621], [2.946, 6.941, 5.27], [1.105, 2.652, 20.104], [7.981, 9.532, 18.475], [6.338, 9.267, 22.133], [4.144, 4.192, 16.416], [1.022, 7.971, 19.876], [6.336, 4.021, 22.134], [1.082, 0.119, 20.278], [8.089, 3.694, 23.945], [8.088, 8.946, 23.946], [4.586, 5.135, 22.428], [2.878, 8.159, 18.224], [4.562, 0.192, 20.312], [9.966, 1.398, 19.87], [9.837, 9.269, 22.129], [1.095, 1.252, 23.893], [8.087, 10.384, 22.42], [1.102, 4.154, 18.711], [2.814, 1.564, 19.806], [9.828, 6.882, 19.717], [9.84, 1.294, 21.938], [4.589, 1.252, 23.892], [2.834, 4.022, 22.135], [4.494, 2.711, 19.953], [9.894, 0.249, 18.256], [4.588, 10.382, 22.42], [6.297, 8.329, 18.315], [1.085, 3.692, 23.953], [0.538, 6.825, 15.805], [7.61, 9.632, 16.415], [6.337, 6.545, 21.943], [2.837, 7.798, 23.524], [7.989, 5.388, 19.945], [2.836, 2.546, 23.52], [4.463, 4.195, 18.397], [9.838, 2.548, 23.521], [2.756, 5.424, 18.437], [1.116, 9.451, 18.413], [1.083, 8.946, 23.947], [1.087, 5.133, 22.427], [9.83, 5.209, 16.106], [9.981, 4.804, 14.179], [2.84, 1.299, 21.932], [8.073, 0.442, 20.198], [2.819, 6.837, 19.836], [4.583, 3.692, 23.948], [6.271, 6.86, 19.705], [4.534, 9.449, 18.591], [9.84, 4.018, 22.134], [8.08, 1.256, 23.89], [1.049, 5.458, 20.35], [1.093, 6.505, 23.896], [1.086, 10.385, 22.419], [9.7, 8.304, 17.985], [2.842, 6.548, 21.94], [2.836, 9.273, 22.138], [9.837, 6.544, 21.943], [8.089, 6.504, 23.898], [10.107, 5.59, 18.232], [6.155, 1.556, 19.875], [6.335, 1.295, 21.934], [4.588, 8.942, 23.946], [6.338, 7.796, 23.525], [6.262, 4.993, 14.854], [6.568, 3.271, 18.834], [9.838, 7.801, 23.522], [4.693, 5.439, 20.16], [4.562, 7.967, 20.088], [6.335, 2.547, 23.518], [8.089, 5.134, 22.425], [4.587, 6.502, 23.902], [5.999, 5.801, 17.752], [2.8, 0.184, 18.371], [2.58, 3.241, 15.523], [6.024, 9.381, 15.657], [9.42, 3.142, 19.049], [3.815, 0.499, 12.819], [6.617, 6.213, 16.064], [1.306, 9.315, 16.355], [10.368, 0.702, 12.06], [6.218, 0.335, 18.356], [5.959, 0.067, 14.337], [0.829, 3.898, 16.668], [8.155, 4.302, 16.873], [1.987, 9.034, 11.805], [9.773, 8.509, 15.68], [5.857, 7.637, 15.301], [2.758, 2.92, 18.237], [8.101, 8.0, 19.975], [4.502, 9.517, 16.523], [2.14, 4.854, 14.185], [8.318, 6.703, 15.995], [5.751, 4.274, 13.376], [8.068, 4.161, 18.585], [2.8, 7.809, 15.825]]}, "structure_after_r2SCAN": {"cell_angstrom": [10.5, 10.5, 29.0], "elements": "O Si O Si O O O O O O Si O Si O O O O Si O Si O O O Si O O Si O O O O Si Si Si O O Si O Si O O O O O O O Si Si Si O Si O Si Si O Si O O O O Si O Si Si O O O O O O Si O O Hf O O O O O O O Hf O O Hf O O Hf Hf Hf Hf O O O O O Hf O O O O O Hf O Hf Hf Hf O Hf O Hf Hf O O O Hf O Hf Hf O O O O Hf O O O O O O Hf O O Hf O O Hf O O Hf Hf O O O Bi Ge O O Ge O Bi O O O O O Bi O O O O O O Ge Ge Bi", "tags": "1000110001011011010110111001100111110001110011100010011110000100000001001121121222111222111222112121122121211221121121122122122221122211211222111111111111111111111111", "positions_angstrom": [[1.442, 3.224, 9.961], [8.499, 0.38, 6.27], [6.005, 5.307, 7.863], [9.253, 5.872, 6.806], [4.562, 9.037, 11.579], [7.034, 3.8, 9.636], [2.183, 1.842, 8.051], [8.112, 10.235, 7.714], [0.698, 2.908, 6.131], [5.969, 9.124, 9.298], [9.8, 2.844, 6.978], [0.323, 5.488, 9.402], [0.997, 1.895, 9.161], [5.594, 0.103, 7.244], [2.588, 5.663, 10.494], [8.537, 2.773, 11.145], [1.512, 9.627, 7.72], [4.745, 8.386, 10.103], [10.091, 1.973, 8.314], [9.634, 6.549, 9.613], [4.528, 4.196, 9.768], [7.318, 10.379, 5.258], [6.858, 1.111, 9.456], [4.167, 5.476, 10.713], [8.461, 0.273, 11.376], [7.854, 5.862, 5.973], [1.434, 7.113, 5.956], [4.944, 2.867, 13.717], [3.2, 8.473, 9.54], [1.994, 0.681, 5.691], [9.397, 4.352, 7.344], [0.554, 8.325, 11.829], [5.111, 1.372, 13.024], [1.277, 4.728, 10.442], [10.244, 7.826, 10.462], [5.021, 6.784, 10.262], [5.011, 2.874, 6.056], [5.503, 6.865, 5.755], [4.252, 7.87, 5.763], [8.586, 5.68, 10.546], [6.188, 1.644, 11.851], [0.761, 0.728, 10.237], [9.069, 6.907, 8.069], [4.816, 9.271, 5.047], [10.174, 9.335, 12.755], [3.092, 9.178, 13.863], [7.852, 4.281, 10.936], [2.5, 8.381, 8.112], [2.096, 2.129, 6.447], [8.59, 2.023, 6.248], [3.284, 9.671, 12.369], [5.71, 4.23, 5.474], [5.738, 3.947, 8.739], [0.696, 5.508, 13.239], [7.008, 4.527, 12.278], [7.485, 1.454, 10.908], [0.662, 4.553, 11.927], [1.685, 7.072, 7.576], [0.053, 6.23, 5.838], [9.991, 10.393, 5.964], [1.025, 9.971, 6.19], [0.912, 7.027, 12.703], [6.66, 10.376, 8.426], [6.28, 5.552, 6.262], [3.852, 8.416, 7.23], [5.303, 1.534, 5.174], [3.381, 3.003, 6.022], [5.571, 2.79, 7.6], [1.128, 8.597, 5.361], [4.359, 5.178, 12.288], [5.718, 0.02, 5.621], [2.946, 6.941, 5.27], [0.649, 3.372, 19.877], [7.555, 10.204, 18.23], [5.879, 10.038, 21.899], [3.907, 4.634, 16.288], [0.588, 8.708, 19.639], [5.877, 4.792, 21.9], [0.633, 0.855, 20.033], [7.63, 4.466, 23.711], [7.629, 9.717, 23.712], [4.127, 5.906, 22.194], [2.446, 8.856, 18.001], [4.108, 0.915, 20.069], [9.509, 2.119, 19.623], [9.378, 10.04, 21.896], [0.636, 2.023, 23.659], [7.628, 11.155, 22.186], [0.655, 4.872, 18.501], [2.357, 2.259, 19.568], [9.402, 7.612, 19.458], [9.381, 2.065, 21.704], [4.13, 2.023, 23.658], [2.375, 4.793, 21.901], [4.049, 3.41, 19.722], [9.45, 0.953, 18.016], [4.129, 11.154, 22.186], [5.848, 9.014, 18.109], [0.626, 4.464, 23.719], [0.146, 7.44, 15.519], [7.203, 10.133, 16.208], [5.878, 7.316, 21.709], [2.378, 8.57, 23.29], [7.576, 6.119, 19.758], [2.378, 3.317, 23.286], [4.069, 4.889, 18.239], [9.378, 3.319, 23.287], [2.342, 6.121, 18.196], [0.673, 10.149, 18.146], [0.624, 9.717, 23.713], [0.628, 5.904, 22.193], [9.49, 5.84, 15.827], [9.778, 5.255, 13.967], [2.381, 2.07, 21.698], [7.626, 1.173, 19.972], [2.382, 7.552, 19.598], [4.124, 4.464, 23.714], [5.823, 7.585, 19.501], [4.101, 10.152, 18.344], [9.381, 4.789, 21.9], [7.621, 2.027, 23.656], [0.599, 6.21, 20.111], [0.634, 7.276, 23.662], [0.627, 11.156, 22.185], [9.282, 8.982, 17.75], [2.383, 7.32, 21.706], [2.377, 10.044, 21.904], [9.378, 7.315, 21.709], [7.63, 7.275, 23.664], [9.664, 6.289, 17.977], [5.721, 2.236, 19.631], [5.876, 2.066, 21.7], [4.129, 9.713, 23.712], [5.879, 8.567, 23.291], [6.001, 5.408, 14.668], [6.168, 3.967, 18.67], [9.378, 8.572, 23.288], [4.226, 6.181, 19.982], [4.11, 8.7, 19.865], [5.876, 3.318, 23.284], [7.63, 5.905, 22.191], [4.128, 7.273, 23.668], [5.627, 6.421, 17.643], [2.36, 0.894, 18.107], [2.259, 3.626, 15.589], [5.637, 9.745, 15.466], [8.969, 3.868, 18.795], [3.676, 0.793, 12.456], [6.357, 6.598, 15.911], [0.9, 9.913, 16.108], [10.299, 0.888, 12.068], [5.791, 1.02, 18.111], [5.729, 0.263, 14.035], [0.388, 4.482, 16.501], [7.654, 5.128, 16.665], [1.897, 9.247, 11.597], [9.385, 9.127, 15.365], [5.399, 7.996, 15.292], [2.301, 3.62, 18.024], [7.668, 8.723, 19.747], [4.12, 10.11, 16.281], [1.942, 5.182, 14.214], [7.981, 7.316, 15.59], [5.588, 4.476, 13.294], [7.621, 4.915, 18.396], [2.429, 8.356, 15.652]]}, "run_times": ["melt and quench of 2 cells with the learned potential PET-MAD, 64 runs (166 atoms): 2,166 to 7,622 s each on 4 vCPUs (AMD EPYC, Intel Xeon).", "r²SCAN relaxation, 128 runs (166 atoms): 136 to 1,329 s each on 16 vCPUs (AMD EPYC, Intel Xeon).", "HSE06 single point, 4 runs (166 atoms): 404 to 640 s each on 16 vCPUs (AMD EPYC, Intel Xeon)."]}